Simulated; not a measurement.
{"formula": "LiCaIrH6", "space_group": "F-43m", "property": "relaxed structure and formation energy", "method": {"name": "r²SCAN", "program": "dft", "known_error": "On compounds other than oxides and halides in our tests, it missed measured formation enthalpies by 0.06 eV per atom and volumes by 1.6% on average. Its competing phases and elements may have used any of our builds. Put on one zero, their energies agreed within 0.13 meV per atom in nine of ten, but about one magnetic run in fifty ended in another state."}, "notes": ["A learned potential took the relaxation's first steps, and DFT finished it. No distortion of lower symmetry was looked for, except any that an order of spins or orbitals brings, so the crystal may be unstable against one.", "The values with spin–orbit coupling rest on a further run, with no atom moved. All the others leave it out.", "The hull is built from a list of measured and predicted phases of these elements, in the same method. Most of those were relaxed by a learned potential and then loosely by DFT, which in a few left the potential's cell as it was.", "In our tests the cohesive energies of 22 transition metals missed by 0.4 eV per atom on average, and a compound carries its elements' errors in proportion.", "The formation energy leaves out zero-point energy, which matters with so much hydrogen.", "The formation energy is relative to bcc Li, fcc Ca, fcc Ir and H₂ molecules.", "Our list of phases has no other structure of this formula, so none was compared.", "The gap in r²SCAN is typically 20 to 30% too narrow, by our tests.", "With spin–orbit coupling a gap in r²SCAN is usually too narrow, so it needn't be nearer the real one than the gap without."], "values": {"formation_energy_eV_per_atom": -0.648, "energy_above_hull_meV_per_atom": 0, "cohesive_energy_eV_per_atom": 3.4, "band_gap_eV": 3.89, "gap_is_direct": true, "least_direct_gap_eV": 3.89, "density_g_per_cm3": 4.75, "volume_Å3_per_atom": 9.54, "magnetic_order": "none", "formation_energy_with_spin_orbit_eV_per_atom": -0.646, "band_gap_with_spin_orbit_eV": 3.6, "least_direct_gap_with_spin_orbit_eV": 3.64, "dimensions_of_bonding": 3, "is_polar": false, "nearest_neighbours_Å": {"Ir–H": 1.66, "Ca–H": 2.48, "Li–H": 2.48}, "neighbours": {"Li": "12 H at 2.48 Å [LiH₁₂ cuboctahedron]", "Ca": "12 H at 2.48 Å [CaH₁₂ cuboctahedron]", "Ir": "6 H at 1.66 Å [IrH₆ octahedron]", "H": "1 Ir at 1.66 Å, 2 Li at 2.48 Å and 2 Ca at 2.48 Å"}, "shortest_distances_of_other_pairs_Å": {"Li–Ir": 3.03, "Ca–Ir": 3.03, "Li–Ca": 3.5}, "lowest_mixture_of_other_formulas": [{"formula": "Ca3Ir2H12", "space_group": "P-3m1", "share_of_atoms": 0.63, "formation_energy_eV_per_atom": -0.661, "structure_is_by_analogy": true}, {"formula": "Li3IrH6", "space_group": "Pnma", "share_of_atoms": 0.37, "formation_energy_eV_per_atom": -0.531, "structure_is_from": "the Materials Project"}], "energy_above_that_mixture_meV_per_atom": -35}, "structure": {"cell": {"a": 7.002}, "sites": [["Li", "4a", 0, 0, 0], ["Ca", "4b", 0.5, 0.5, 0.5], ["Ir", "4c", 0.25, 0.25, 0.25], ["H", "24g", 0.0125, 0.25, 0.25]], "relaxed_in": "r²SCAN", "before_relaxation": {"source": "a calculated one, made by putting other elements into a structure from the Materials Project or the Crystallography Open Database and relaxing it with the learned potential PET-OMat", "space_group": "F-43m", "cell": {"a": 7.039}, "sites": [["Li", "4a", 0, 0, 0], ["Ca", "4b", 0.5, 0.5, 0.5], ["Ir", "4c", 0.25, 0.25, 0.25], ["H", "24g", 0.0118, 0.25, 0.25]]}}, "notes_on_the_results": {"notes": ["Through its 12 H, Li shares faces with 6 Ca and 4 Ir, and corners with 12 Li. Through its 12 H, Ca shares faces with 6 Li and 4 Ir, and corners with 12 Ca. Through its 6 H, Ir shares faces with 4 Li and 4 Ca.", "The relaxed crystal is itself among the listed phases, one built by analogy with a form of NaCaIrH₆.", "No moments survive from a start with parallel spins.", "The band gap is direct, at X. The valence bands are as high at a point near k = (0.99, 0.23, 0.23), to within 0.01 eV. Here k is in the reciprocal axes of the conventional cell."]}, "run_times": {"relaxation_and_ground_state": ["The learned potential PET-MAD, first guess at the structure, which DFT may not use (9 atoms): 16 s on 4 vCPUs (AMD EPYC).", "r²SCAN single point, 3 runs (9 atoms): from 4 s (432 k-points) to 6 s (5×5×5 k-mesh, spin-polarised) on 4 vCPUs, summing to 15 s.", "r²SCAN relaxation (9 atoms, 5×5×5 k-mesh, 6 steps): 7 s on 4 vCPUs (AMD EPYC).", "r²SCAN single point with band energies, 3 runs (9 atoms, 5×5×5 k-mesh): from 3 s (bands at 11 k-points) to 4 s (bands at 24 k-points) on 4 vCPUs (Intel Xeon), summing to 11 s.", "r²SCAN+SOC single point with band energies (9 atoms, 4×4×4 k-mesh, bands at 10 k-points): 9 s on 4 vCPUs (Intel Xeon).", "r²SCAN+SOC single point with band energies (9 atoms, 4×4×4 k-mesh, with a search for the band edges over many further k-points): 4 s on 16 vCPUs (AMD EPYC).", "Together these used 4.9 vCPU-minutes."]}}